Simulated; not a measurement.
{"formula": "W3Mo9Ge4", "space_group": "Pm", "property": "electric field gradients and quadrupole couplings", "method": {"name": "r²SCAN", "program": "dft", "known_error": "In our tests on 74 crystals, 83 quadrupole couplings of various elements lay typically 10% from the measured ones, and within 25% four times in five, though small ones can be far off."}, "notes": ["The gradients are for atoms at rest. Vzz is the tensor's principal value of largest size. A coupling is the size of eQVzz/h, for the isotope's tabulated quadrupole moment Q (Stone, IAEA, INDC(NDS)-0833, 2021). A site's number counts its element's sites in the structure's order.", "Spin–orbit coupling is left out, which can move the gradients at and beside W. In our tests it moved some heavy elements' by next to nothing, and Bi's in Bi₂Se₃ by over half."], "caution": "Some of these results are doubtful; see the notes after them.", "structure": {"cell": {"a": 4.941, "b": 4.927, "c": 9.909, "beta": 90}, "sites": [["W", "1a", 0, 0, 0], ["W", "1a", 0.0024, 0, 0.4999], ["W", "1b", 0.2501, 0.5, 0.6239], ["Mo", "1a", -0.0001, 0, 0.25], ["Mo", "1a", 0.002, 0, 0.7501], ["Mo", "1b", 0.2503, 0.5, 0.1241], ["Mo", "1b", 0.7498, 0.5, 0.124], ["Mo", "1b", 0.7503, 0.5, 0.6242], ["Mo", "2c", 0.4992, 0.25, 0.3762], ["Mo", "2c", 0.4994, 0.25, 0.8754], ["Ge", "1a", 0.5, 0, 0.1262], ["Ge", "1a", 0.5031, 0, 0.6263], ["Ge", "1b", 0.9987, 0.5, 0.3733], ["Ge", "1b", 0.999, 0.5, 0.874]], "relaxed_in": "r²SCAN", "starting_structure": "a calculated one from the Materials Project"}, "values": {"sites": {"W1": {"Vzz_1e21_V_per_m2": null}, "W2": {"Vzz_1e21_V_per_m2": null}, "W3": {"Vzz_1e21_V_per_m2": null}, "Mo1": {"Vzz_1e21_V_per_m2": null}, "Mo2": {"Vzz_1e21_V_per_m2": null}, "Mo3": {"Vzz_1e21_V_per_m2": 1.94, "asymmetry": 0.58, "isotope": "95Mo", "quadrupole_coupling_size_MHz": 1.03, "highest_NQR_line_MHz": 0.292}, "Mo4": {"Vzz_1e21_V_per_m2": 1.97, "asymmetry": 0.55, "isotope": "95Mo", "quadrupole_coupling_size_MHz": 1.05, "highest_NQR_line_MHz": 0.298}, "Mo5": {"Vzz_1e21_V_per_m2": null}, "Mo6": {"Vzz_1e21_V_per_m2": 1.98, "asymmetry": 0.31, "isotope": "95Mo", "quadrupole_coupling_size_MHz": 1.06, "highest_NQR_line_MHz": 0.311}, "Mo7": {"Vzz_1e21_V_per_m2": 1.86, "asymmetry": 0.32, "isotope": "95Mo", "quadrupole_coupling_size_MHz": 0.99, "highest_NQR_line_MHz": 0.291}, "Ge1": {"Vzz_1e21_V_per_m2": -0.52, "asymmetry": 0.36, "Vzz_axis": "along b", "isotope": "73Ge", "quadrupole_coupling_size_MHz": 2.48, "highest_NQR_line_MHz": 0.409}, "Ge2": {"Vzz_1e21_V_per_m2": -0.4, "asymmetry": 0.51, "Vzz_axis": "along b", "isotope": "73Ge", "quadrupole_coupling_size_MHz": 1.89, "highest_NQR_line_MHz": 0.308}, "Ge3": {"Vzz_1e21_V_per_m2": 0.55, "asymmetry": 0.08, "Vzz_axis": "along its bonds to Mo and W", "isotope": "73Ge", "quadrupole_coupling_size_MHz": 2.59, "highest_NQR_line_MHz": 0.431}, "Ge4": {"Vzz_1e21_V_per_m2": 0.48, "asymmetry": 0.17, "Vzz_axis": "along its bonds to Mo and W", "isotope": "73Ge", "quadrupole_coupling_size_MHz": 2.29, "highest_NQR_line_MHz": 0.38}}}, "ground_state": {"method": "r²SCAN", "program": "dft", "energy_above_hull_meV_per_atom": 49, "magnetic_order": "none"}, "notes_on_the_results": {"notes": ["In 10²¹ V/m², Vzz comes out as −0.53 (asymmetry 0.27) at W1, +0.94 (asymmetry 0.11) at W2, +0.93 (asymmetry 0.04) at W3, +0.32 (asymmetry 0.87) at Mo1, +0.38 (asymmetry 0.36) at Mo2 and +0.37 (asymmetry 0.25) at Mo5. That isn't given as a value, since it changes much with the k-points.", "By Löwdin's projections, Ge1's p orbital along the axis of Vzz holds 1.01 electrons, and the two across it 1.01 each on average; Ge3's p orbital along the axis of Vzz holds 1.01 electrons, and the two across it 1.02 each on average; Ge4's p orbital along the axis of Vzz holds 1.01 electrons, and the two across it 1.02 each on average. These counts move charge from anions to cations, so they compare only between sites with like neighbours, and to about 0.03 electron. In our tests an imbalance of under 0.2 electron followed the gradient poorly.", "At Mo3, Mo4, Mo6 and Mo7, a coarser mesh of k-points may change the gradient by up to a quarter, or by 0.04 × 10²¹ V/m² where it is small.", "Where the asymmetry is near 1, Vzz's sign and axis say little."]}, "run_times": {"this_property": ["r²SCAN single point with electric field gradients, 2 runs (16 atoms): 62 s (360 k-points) and 2.0 min (800 k-points) on 16 vCPUs (Intel Xeon).", "r²SCAN single point (16 atoms, 360 k-points): 33 s on 16 vCPUs (AMD EPYC).", "Together these used 57 vCPU-minutes."]}}